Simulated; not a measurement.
{"formula": "LaPdAlN", "space_group": "P4/nmm", "property": "electric field gradients and quadrupole couplings", "method": {"name": "r²SCAN", "program": "dft", "known_error": "In our tests on 74 crystals, 83 quadrupole couplings of various elements lay typically 10% from the measured ones, and within 25% four times in five, though small ones can be far off."}, "notes": ["The gradients are for atoms at rest. Vzz is the tensor's principal value of largest size. A coupling is the size of eQVzz/h, for the isotope's tabulated quadrupole moment Q (Stone, IAEA, INDC(NDS)-0833, 2021)."], "caution": "Some of these results are doubtful; see the notes after them.", "values": {"sites": {"La": {"Vzz_1e21_V_per_m2": -7.33, "asymmetry": 0.0, "isotope": "139La", "quadrupole_coupling_size_MHz": 36.5, "highest_NQR_line_MHz": 7.82}, "Pd": {"Vzz_1e21_V_per_m2": null}, "Al": {"Vzz_1e21_V_per_m2": -3.91, "asymmetry": 0.0, "Vzz_axis": "along c (towards a neighbouring N)", "isotope": "27Al", "quadrupole_coupling_size_MHz": 13.9, "highest_NQR_line_MHz": 4.16}, "N": {"Vzz_1e21_V_per_m2": -2.27, "asymmetry": 0.0, "isotope": "14N", "quadrupole_coupling_size_MHz": 1.12, "highest_NQR_line_MHz": 0.843}}}, "structure": {"origin_choice": 2, "cell": {"a": 3.955, "c": 8.942}, "sites": [["La", "2c", 0.25, 0.25, 0.3581], ["Pd", "2a", 0.75, 0.25, 0], ["Al", "2c", 0.25, 0.25, 0.8341], ["N", "2c", 0.25, 0.25, 0.6252]], "relaxed_in": "r²SCAN", "starting_structure": "a calculated one from the Alexandria database"}, "ground_state": {"method": "r²SCAN", "program": "dft", "energy_above_hull_meV_per_atom": 49, "magnetic_order": "none"}, "notes_on_the_results": {"notes": ["In 10²¹ V/m², Vzz comes out as +2.48 (asymmetry 0.00) at Pd. That isn't given as a value, since it's what is left of large parts that cancel, on which our codes have disagreed.", "By Löwdin's projections, Al's p orbital along the axis of Vzz holds 0.67 electrons, and the two across it 0.68 each on average. These counts move charge from anions to cations, so they compare only between sites with like neighbours, and to about 0.03 electron. In our tests an imbalance of under 0.2 electron followed the gradient poorly.", "At La and N, a coarser mesh of k-points may change the gradient by up to a quarter, or by 0.04 × 10²¹ V/m² where it is small."]}, "run_times": {"this_property": ["r²SCAN single point with electric field gradients (8 atoms, 2,890 k-points): 12 s on 16 vCPUs (AMD EPYC).", "r²SCAN single point with electric field gradients (8 atoms, 1,280 k-points): 24 s on 4 vCPUs (AMD EPYC).", "r²SCAN single point (8 atoms, 648 k-points): 16 s on 4 vCPUs (AMD EPYC).", "Together these used 5.9 vCPU-minutes."]}}